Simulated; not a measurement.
{"formula": "La3Rh7Sn2", "space_group": "R-3m", "property": "optical response and colour of a metal", "method": {"name": "r²SCAN", "program": "dft", "known_error": "In our tests on 21 metals, its reflectance near 633 nm missed the measured one by 4 percentage points in the median, but by 19 to 28 in copper, TiN and AuAl₂, and in an earlier test by 38 in VN."}, "notes": ["The spectrum is that of independent particles, without local fields or spin–orbit coupling. The free electrons' damping isn't calculated, but taken as 0.1 eV. The transitions between bands are smeared by 0.1 eV, and their lifetimes, which would smooth peaks and dips, are left out.", "A reflectance is a flat surface's at normal incidence, and the colour is that of its mirror reflection in daylight. They and ε are means over polarisations. The film is free-standing and has that mean ε, and the sunlight is AM1.5G. The sphere is far smaller than the wavelength, and a value for a range is a mean over photon energy.", "r²SCAN misplaces the f levels of La, so the transitions from or to them are unreliable.", "The lowest plasmon is taken as the first energy at which ε₁ rises through zero with an ε₂ under 2, or under 5 if that zero is sharp. The strongest peak of energy loss can lie far higher. Over 8 eV ε₁ often grazes zero, so the plasmon can be many eV wide, and another zero could have counted. Its energy hasn't been tested against measurement."], "structure": {"cell": {"a": 5.661, "c": 25.157}, "sites": [["La", "3a", 0, 0, 0], ["La", "6c", 0, 0, 0.1396], ["Rh", "3b", 0, 0, 0.5], ["Rh", "18h", 0.1654, 0.8346, 0.4166], ["Sn", "6c", 0, 0, 0.3332]], "relaxed_in": "r²SCAN", "starting_structure": "a calculated one from the Alexandria database"}, "values": {"unscreened_plasma_energy_of_free_electrons_eV": 2.58, "least_unscreened_plasma_energy_over_polarisations_eV": 2.4, "polarisation_of_plasmon_and_onset": "along c", "lowest_plasmon_eV": 10.75, "interband_onset_eV": null, "reflectance_percent": {"450 nm": 52, "550 nm": 59, "633 nm": 61, "650 nm": 62}, "permittivity_at_633_nm": {"ε1": -4.4, "ε2": 24}, "interband_ε2": {"0.5 eV": 83, "0.75 eV": 62, "1 eV": 45, "1.25 eV": 47, "1.5 eV": 35, "2 eV": 23, "3 eV": 15, "5 eV": 7.9}, "plasmonic_quality_−ε1/ε2_at_633_nm": 0.19, "colour_CIELAB": {"L*": 81, "a*": -1, "b*": 6, "C*": 6}, "sunlight_absorbed_by_an_opaque_piece_percent": 38, "daylight_through_a_10_nm_film_percent": 21, "width_of_hyperbolic_range_eV": 0.0, "absorption_of_a_small_sphere_in_water_um2_per_um3": {"400 to 700 nm": 15, "700 to 1350 nm": 3.4}, "mean_interband_ε2_from_800_to_2500_nm": 53}, "ground_state": {"method": "r²SCAN", "program": "dft", "energy_above_hull_meV_per_atom": 85, "magnetic_order": "none"}, "notes_on_the_results": {"notes": ["The free electrons' plasma energy is 2.58 eV (2.4 across c and 2.9 along c). The plasmon is given for light polarised along c, where the crystal conducts best. That polarisation's ε₁ first rises through zero at 0.26 eV, but with an ε₂ of 183 that is too damped to count as a plasmon. The lowest zero that is sharp, or has little loss, is the plasmon at 10.75 eV.", "For light polarised along c, the ε₂ of the transitions between bands is already over 1 at 0.3 eV, the lowest energy that is looked at, so no onset is given. A clear window, in which it stays under 1 just above the plasmon, is looked for only where the plasmon lies under 5 eV.", "At 633 nm, depending on the polarisation, it reflects 58% across c and 66% along c, a contrast of 7 points by the unrounded values.", "The absorption of a small sphere of it in water has no strong, clear peak between 0.5 and 5 eV, but rises to 66 μm² per μm³ by 5 eV. The sphere's plasmon needs ε₁ near −3.5 and a small ε₂.", "From 0.64 eV to 1.71 eV, ε₁ is negative for one polarisation and positive for another, and that is the widest of several such stretches. But to count as hyperbolic it has to be larger in size than ε₂ in both, and no such range is 0.05 eV wide. Within that stretch it comes nearest at 1.23 eV, where ε is 14 + 39i across c and −24 + 65i along c."]}, "run_times": {"this_property": ["r²SCAN single point with independent-particle optics (12 atoms, 256 k-points, 230 bands, k·p interpolation between the k-points): 2.3 min on 4 vCPUs (AMD EPYC)."]}}